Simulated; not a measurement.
{"formula": "Ni7Ge4", "space_group": "Imm2", "property": "surface energy and work function", "of": {"face": "(1 0 3)", "terminations": ["Ge, with Ni7Ge3 at 0.17 Å beneath it as cut", "Ni7Ge3, with Ge at 0.17 Å beneath it as cut"]}, "method": {"name": "r²SCAN on a slab", "program": "dft", "known_error": "In our r²SCAN tests, work functions were 0.2 eV too low on average and up to 0.7 (37 faces of 16 crystals), and five elements' mean surface energies within 21% of measurement; compounds' are untested."}, "notes": ["The slab has no spin, so any moment that Ni would take up at the face is left out.", "The surface stress is rough: in our test on one face of a metal, it went from 0.8 to 1.9 N/m with the mesh and the thickness.", "The cut breaks 32.6 Ni–Ge (2.26 to 2.77 Å) and 17.8 Ni–Ni (2.54 to 2.66 Å) bonds per nm², for the two new faces together.", "The slab's two sides differ, so its energy and stress are their means, and any pair of numbers is in the order of the terminations.", "The slab is bare and stoichiometric. A learned potential (PET-OMat) chose its cut and starting positions, from which r²SCAN relaxed it, with its middle held. A reconstruction may have been missed, and no other thickness was tried."], "caution": "The crystal's structure or ground state is in some doubt; see the notes after the results.", "structure": {"cell": {"a": 3.91, "b": 9.964, "c": 6.798}, "sites": [["Ni", "2a", 0, 0, 0], ["Ni", "4d", 0, 0.1245, 0.3368], ["Ni", "4d", 0, 0.2433, 0.6673], ["Ni", "4d", 0, 0.3778, 0.3288], ["Ge", "2a", 0, 0, 0.6512], ["Ge", "2b", 0, 0.5, 0.6939], ["Ge", "4d", 0, 0.2484, 0.0005]], "relaxed_in": "r²SCAN", "starting_structure": "a calculated one from the Materials Project", "slab": {"atoms": 66, "thickness_A": 11.8, "surface_cell": {"a": 8.41, "b": 8.41, "gamma": 72.6}}}, "values": {"mean_surface_energy_J_per_m2": 1.45, "work_function_eV": [4.91, 4.9], "mean_tensile_surface_stress_averaged_over_directions_N_per_m": 3.2, "outer_atoms_move_out_from_slab_middle_A": [{"Ge": -0.01}, {"Ni": {"least": -0.22, "greatest": 0.1}, "Ge": {"least": 0.02, "greatest": 0.18}}]}, "ground_state": {"method": "r²SCAN", "program": "dft", "energy_above_hull_meV_per_atom": 26, "magnetic_order": "none"}, "notes_on_the_results": {"notes": ["The remaining notes are on the crystal's structure and ground state.", "Learned potentials relaxed some other structures of this formula and put them higher, and DFT didn't calculate them, so one may still be lower."]}, "run_times": {"this_property": ["The learned potential PET-OMat, first guess at the structure, which DFT may not use (11 atoms): 8 s on 4 vCPUs (Intel Xeon).", "The learned potential PET-OMat, screening and relaxations of candidate slabs, 4 runs (at most 112 atoms): from 36 s (1 face) to 4.2 min (15 faces) on 16 vCPUs, summing to 7.0 min.", "r²SCAN relaxation in a fixed cell (66 atoms, 24 k-points, cell with vacuum, 4 steps): 7 s on one H100 GPU.", "r²SCAN relaxation in a fixed cell (66 atoms, 25 k-points, cell with vacuum, 4 steps): 2.1 min on 16 vCPUs (AMD EPYC).", "r²SCAN single point, 2 runs (66 atoms, cell with vacuum): 7 s (49 k-points) and 8 s (48 k-points) on one H100 GPU.", "r²SCAN single point, 2 runs (11 atoms): 2.5 min (1,666 k-points) and 4.6 min (1,632 k-points) on 4 vCPUs (Intel Xeon 6975P-C).", "r²SCAN single point (11 atoms, 1,617 k-points): 2.3 min on 16 vCPUs (AMD EPYC).", "r²SCAN relaxation in a fixed cell, 2 runs (66 atoms, 25 k-points, cell with vacuum): 4.5 min (7 steps) and 6.9 min (11 steps) on 16 vCPUs (AMD EPYC).", "r²SCAN single point, 2 runs (66 atoms, 49 k-points, cell with vacuum): 3.0 to 3.6 min each on 16 vCPUs (AMD EPYC).", "Together these used 8.3 vCPU-hours and 22 s of an H100.", "These runs were for 4 cuts of its faces together."]}}